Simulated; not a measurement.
{"formula": "TiS3", "space_group": "P2_1/m", "property": "relaxed structure and ground state", "method": {"name": "PBE", "program": "VASP 6.6.1", "in_general": "The crystal is relaxed with density functional theory in VASP, a plane-wave PAW code, using PBE, a GGA functional, with spin. DFT starts from a learned potential's guess (PET-MAD or PET-OMat) where that lies near the starting structure, and from the starting structure too where the guess goes far. A few collinear magnetic orders are tried wherever a moment survives, and the relaxation keeps the starting symmetry unless such an order lowers it. All this is at 0 K, for perfectly ordered crystals, without zero-point energy, spin–orbit coupling, a Hubbard U or long-range dispersion forces. VASP gives the energies, forces and stresses, and our own optimiser moves the atoms and the cell, with the stress corrected for the finite cutoff."}, "structure": {"cell": {"a": 5.033, "b": 3.418, "c": 9.718, "beta": 96.06}, "sites": [["Ti", "2e", 0.2217, 0.25, 0.3615], ["S", "2e", 0.0132, 0.25, 0.7943], ["S", "2e", 0.6061, 0.25, 0.7938], ["S", "2e", 0.7408, 0.25, 0.4545]], "relaxed_in": "PBE", "starting_structure": "a measured one from the Crystallography Open Database", "before_relaxation": {"space_group": "P2_1/m", "cell": {"a": 4.948, "b": 3.379, "c": 8.748, "beta": 97.62}, "sites": [["Ti", "2e", 0.2128, 0.25, 0.349], ["S", "2e", 0.0386, 0.25, 0.8236], ["S", "2e", 0.6117, 0.25, 0.827], ["S", "2e", 0.7399, 0.25, 0.4486]]}}, "values": {"volume_Å3_per_atom": 20.78, "density_g_per_cm3": 2.88, "formation_energy_eV_per_atom": -0.981, "band_gap_eV": 0.25, "least_direct_gap_eV": 0.26, "magnetic_order": "none"}, "measured": ["Measured at 293 K: a = 4.948 Å, b = 3.379 Å, c = 8.748 Å and β = 97.62° (Lipatov et al., Nanoscale, 2015; COD 1520546). The relaxed volume is 14.7% larger. In the measured cell, the relaxed fractional coordinates put every atom within 0.29 Å of its measured place."], "notes_on_the_results": {"notes": ["Relaxed TiS₃: space group P2_1/m, 8 atoms in the primitive cell, 20.78 Å³ per atom, 2.88 g/cm³", "Neighbours: Ti has 8 S (2 at 2.47, 4 at 2.50 and 2 at 2.67 Å). S1 has 1 S at 2.05 Å and 2 Ti at 2.50 Å. S2 has 1 S at 2.05 Å and 2 Ti at 2.50 Å. S3 has 4 Ti (2 at 2.47 and 2 at 2.67 Å). The shortest Ti–Ti distance is 3.42 Å.", "The strongest bonds, judged by their lengths, form layers, and the shortest contact between those is S–S at 4.36 Å.", "Formation energy: −0.981 eV per atom, from hcp Ti (space group P6_3/mmc) and orthorhombic S₈ (space group Fddd).", "Magnetism: no moments. No lower state came from starting with parallel or opposed spins.", "Band gap (PBE): 0.25 eV, indirect, from Γ to the zone-boundary point k = (0, 0, 0.5). The least direct gap is 0.26 eV, at the zone-boundary point k = (0, 0, 0.5). Here k is in the reciprocal axes of the conventional cell."]}, "run_times": {"this_calculation": ["VASP, PBE single point, 4 runs (8 atoms): from 30 s (60 k-points, light settings) to 43 s (144 k-points) on 16 vCPUs (AMD EPYC), summing to 2.3 min.", "The learned potential PET-OMat, finite-difference Hessian to precondition DFT's relaxation, 3 runs (8 atoms): 10 to 12 s each on 4 vCPUs (AMD EPYC), summing to 33 s.", "VASP, PBE relaxation, 3 runs (8 atoms): from 81 s (60 k-points, 3 steps) to 2.9 min (72 k-points, 6 steps) on 16 vCPUs (AMD EPYC), summing to 6.4 min.", "VASP, PBE single point with band energies (8 atoms, 120 k-points, bands at 236 k-points): 2.1 min on 16 vCPUs (AMD EPYC).", "Together these used 2.9 vCPU-hours."]}}